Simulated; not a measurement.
{"formula": "MgF2", "space_group": "P4_2/mnm", "property": "Seebeck coefficient against doping and temperature", "of": {"carriers": "holes"}, "method": {"name": "Boltzmann equation at a constant relaxation time, on r²SCAN's bands with spin–orbit coupling", "program": "The DFT code and BoltzTraP2 26.3.1"}, "notes": ["BoltzTraP2 interpolated the bands from 104 k-points that symmetry leaves distinct, and misses further points near the edges by about 1 meV.", "Each mass is that of one parabolic band with as many holes and the same conductivity or Seebeck coefficient.", "The values without an axis are for grains of all orientations side by side.", "While one sign of carrier conducts, the coefficient depends on how the relaxation time changes with energy, and not on its length. The second set of values has scattering in proportion to the density of states, which in doped crystals missed measurements by more, nearly always falling short, and sometimes had the wrong sign.", "Doping only moves the Fermi level in the static crystal's bands, which is crude at 10²¹ per cm³. Phonon drag and polarons are left out, and whether the crystal can be so doped or so heated isn't calculated.", "The remaining notes are on the crystal's structure and ground state.", "The gap of a halide in r²SCAN is typically 25 to 35% too narrow, by our tests."], "caution": "Some of these results are doubtful; see the notes after them.", "values": {"net_doping_per_cm3": [1e+18, 1e+19, 1e+20, 1e+21], "seebeck_coefficient_microvolt_per_K": {"300 K": [639, 441, 248, 91], "600 K": [738, 540, 344, 167], "900 K": [812, 614, 417, 232]}, "seebeck_coefficient_with_scattering_by_density_of_states_microvolt_per_K": {"300 K": [582, 385, 196, 50], "600 K": [672, 474, 278, 100], "900 K": [728, 530, 332, 144]}, "seebeck_coefficient_by_axis_microvolt_per_K": {"a": {"300 K": [639, 441, 248, 90], "600 K": [736, 538, 342, 164], "900 K": [807, 609, 412, 226]}, "c": {"300 K": [640, 442, 249, 94], "600 K": [744, 546, 350, 174], "900 K": [823, 625, 428, 244]}}, "conductivity_over_relaxation_time_1e18_per_ohm_m_s": {"300 K": [0.0086, 0.085, 0.84, 7.6], "600 K": [0.0075, 0.075, 0.74, 6.8], "900 K": [0.0063, 0.063, 0.63, 5.9]}, "conductivity_over_relaxation_time_by_axis_1e18_per_ohm_m_s": {"a": {"300 K": [0.009, 0.09, 0.89, 8.0], "600 K": [0.0078, 0.078, 0.78, 7.1], "900 K": [0.0065, 0.065, 0.64, 6.0]}, "c": {"300 K": [0.0076, 0.076, 0.76, 6.9], "600 K": [0.0069, 0.068, 0.68, 6.4], "900 K": [0.006, 0.06, 0.6, 5.7]}}, "fermi_level_below_the_valence_band_top_eV": {"300 K": [-0.13, -0.07, 0.0, 0.1], "600 K": [-0.31, -0.2, -0.07, 0.08], "900 K": [-0.53, -0.35, -0.17, 0.02]}, "conductivity_mass_in_electron_masses": {"300 K": [3.3, 3.3, 3.3, 3.7], "600 K": [3.8, 3.8, 3.8, 4.1], "900 K": [4.4, 4.4, 4.5, 4.8]}, "seebeck_mass_in_electron_masses": {"300 K": [3.1, 3.1, 3.1, 3.2], "600 K": [3.3, 3.3, 3.4, 3.6], "900 K": [3.9, 3.9, 4.0, 4.2]}, "highest_power_factor_over_relaxation_time_1e10_W_per_m_K2_s": {"300 K": 6.8, "600 K": 19, "900 K": 32}, "doping_at_that_power_factor_per_cm3": {"300 K": 4e+20, "600 K": 1e+21, "900 K": 1e+21}, "seebeck_coefficient_at_that_power_factor_microvolt_per_K": {"300 K": 138, "600 K": 167, "900 K": 232}, "gap_of_these_bands_eV": 8.07}, "structure": {"cell": {"a": 4.622, "c": 3.046}, "sites": [["Mg", "2a", 0, 0, 0], ["F", "4f", 0.303, 0.303, 0]], "relaxed_in": "r²SCAN", "starting_structure": "a calculated one from the Materials Project"}, "ground_state": {"method": "r²SCAN", "program": "dft", "energy_above_hull_meV_per_atom": 0, "magnetic_order": "none"}, "notes_on_the_results": {"notes": ["The bands have a gap of 8.07 eV, against a gap of 8.07 eV without spin–orbit coupling.", "Within 0.3 eV of their top, the valence bands have maxima at Γ (one valley) and at Γ (one valley, 0.30 eV lower).", "The highest power factor is sought among the dopings of 10¹⁷ to 10²¹ per cm³ that give the coefficient the carriers' own sign, and leave the Fermi level within 0.5 eV of the gap. At 600 and 900 K it is still rising at one of those limits.", "The remaining notes are on the crystal's structure and ground state.", "The crystal's relaxation began in space group Pnnm with 6 atoms in the primitive cell, and ended within 0.03 Å of the higher symmetry of space group P4_2/mnm."], "on_the_method": {"known_error": "In our only tests with gaps over 1 eV in r²SCAN, on three oxides and TiCoSb, whose gaps reach 2.2 eV, it fell short of all 14 measured coefficients, typically by a third."}}, "run_times": {"this_property": ["r²SCAN+SOC single point with band energies, 3 runs (6 atoms, 128 k-points): from 7 s (bands at 17 k-points) to 9 s (bands at 70 k-points) on 4 vCPUs (AMD EPYC), summing to 24 s.", "BoltzTraP2, band interpolation and Boltzmann transport (6 atoms, 7 bands, 104 irreducible k-points): 10 s on 4 vCPUs (AMD EPYC).", "BoltzTraP2, band interpolation and search for valleys (6 atoms, 7 bands, 104 irreducible k-points): 4 s on 4 vCPUs (AMD EPYC).", "Together these used 2.5 vCPU-minutes."]}}